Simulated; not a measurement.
{"formula": "Ca2MnNbO6", "space_group": "P2_1/c", "property": "band gap and magnetic moments under pressure", "method": {"name": "r²SCAN+U (U = 1.7 eV on Mn), from cells of slightly less and more volume with the shape and atoms relaxed, at 0 K", "program": "dft", "known_error": "In our tests of r²SCAN on nine mostly stiff crystals without moments, the gap's dE/d ln V was on average 1.0 eV from the measured one and its dE/dP 7 meV per GPa, though a soft crystal's error per GPa can be many times that, and those tests say nothing of a magnet's slopes."}, "notes": ["The remaining notes are on the crystal's structure and ground state.", "In our tests on oxides, the gap in r²SCAN with a U missed measured ones by 0.5 eV on average, and was about as often too wide as too narrow.", "r²SCAN+U can choose the wrong magnetic order, or give one to a crystal that really has none."], "caution": "Some of these results are doubtful; see the notes after them.", "values": {"gap_slope_with_pressure_meV_per_GPa": null, "gap_slope_with_log_volume_eV": null, "least_direct_gap_slope_with_log_volume_eV": null, "log_moment_slope_with_log_volume": null, "hydrostatic_bulk_modulus_GPa": null}, "structure": {"cell": {"a": 5.481, "b": 5.642, "c": 9.29, "beta": 125.74}, "sites": [["Ca", "4e", 0.2592, 0.0517, 0.7498], ["Mn", "2a", 0, 0, 0], ["Nb", "2d", 0.5, 0, 0.5], ["O", "4e", 0.1553, 0.0274, 0.2427], ["O", "4e", 0.254, 0.6952, 0.0457], ["O", "4e", 0.3516, 0.2104, 0.0462]], "relaxed_in": "r²SCAN+U (U = 1.7 eV on Mn)", "starting_structure": "a calculated one from the Alexandria database"}, "ground_state": {"method": "r²SCAN+U", "program": "dft", "energy_above_hull_meV_per_atom": 7, "band_gap_eV": 0.38, "magnetic_order": "antiferromagnetic"}, "notes_on_the_results": {"notes": ["Under pressure the cell has a strain that costs next to nothing, so no slope is given.", "Its elastic constants didn't settle whether the structure is mechanically stable, and these results are for it with its symmetry kept."]}, "run_times": {"this_property": ["r²SCAN+U relaxation in a fixed cell, 7 runs (40 atoms, 96 k-points, spin-polarised): from 2.0 min (4 steps) to 2.8 min (5 steps) on 16 vCPUs (AMD EPYC), summing to 17 min."]}}